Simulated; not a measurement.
{"formula": "BiOF", "space_group": "Pbcm", "property": "relaxed structure and formation energy", "method": {"name": "r²SCAN", "program": "dft", "known_error": "On oxides and halides in our tests, it missed measured formation enthalpies by 0.07 eV per atom and volumes by 1% on average. Its competing phases and elements may have used any of our builds. Put on one zero, their energies agreed within 0.13 meV per atom in nine of ten, but about one magnetic run in fifty ended in another state."}, "notes": ["The values with spin–orbit coupling rest on a further run, with no atom moved. All the others leave it out. In our tests on four compounds of Pb, formation energies lay 0.12 eV per atom below measured enthalpies on average without the coupling, and 0.03 below with it.", "The hull is built from a list of measured and predicted phases of these elements, in the same method. Most of those were relaxed by a learned potential and then loosely by DFT, which in a few left the potential's cell as it was.", "Without spin–orbit coupling, which lowers free atoms of Tl, Pb, Bi and Po, the cohesive energy is too high.", "The formation energy is relative to rhombohedral Bi, O₂ molecules and F₂ molecules.", "With spin–orbit coupling a gap in r²SCAN is usually too narrow, so it needn't be nearer the real one than the gap without."], "values": {"formation_energy_eV_per_atom": -1.946, "energy_above_hull_meV_per_atom": 0, "cohesive_energy_eV_per_atom": 3.95, "band_gap_eV": 3.67, "gap_is_direct": true, "least_direct_gap_eV": 3.67, "density_g_per_cm3": 9.16, "volume_Å3_per_atom": 14.74, "magnetic_order": "none", "formation_energy_with_spin_orbit_eV_per_atom": -1.781, "band_gap_with_spin_orbit_eV": 3.21, "least_direct_gap_with_spin_orbit_eV": 3.21, "dimensions_of_bonding": 3, "is_polar": false, "nearest_neighbours_Å": {"Bi–O": 2.25, "Bi–F": 2.5}, "neighbours": {"Bi": "4 O (2 at 2.25 and 2 at 2.32 Å) and 4 F (1 at 2.50, 1 at 2.78 and 2 at 2.81 Å) [1 more F at 3.15 Å]", "O": "4 Bi (2 at 2.25 and 2 at 2.32 Å)", "F": "4 Bi (1 at 2.50, 1 at 2.78 and 2 at 2.81 Å)"}, "shortest_distances_of_other_pairs_Å": {"Bi–Bi": 3.65}, "lowest_mixture_of_other_formulas": [{"formula": "Bi7O5F11", "space_group": "C2", "share_of_atoms": 0.697, "formation_energy_eV_per_atom": -2.198, "structure_is_from": "the Materials Project"}, {"formula": "Bi2O3", "space_group": "P2_1/c", "share_of_atoms": 0.303, "formation_energy_eV_per_atom": -1.284, "structure_is_from": "the Materials Project"}], "energy_above_that_mixture_meV_per_atom": -25}, "measured": ["Measured on BiOF (P4/nmm): band gap 3.6 eV (approximate value).", "Measured on BiOF (matlockite (PbFCl) type, P4/nmm): band gap 3.6 eV.", "Measured on BiOF (P4/nmm): band gap 3.6 eV (direct).", "Measured on BiOF (P4/nmm): band gap 3.64 eV (optical gap).", "Measured on BiOF (P4/nmm): band gap 3.4 eV.", "Measured on BiOF (E0_1 type, P4/nmm): density 9.1 g/cm³.", "Measured on BiOF (zavaritskite, P4/nmm): density 9 g/cm³ (measured specific gravity).", "Measured on BiOF (P4/nmm): volume 14.66 Å³/atom (diffraction)."], "structure": {"cell": {"a": 6.221, "b": 5.353, "c": 5.312}, "sites": [["Bi", "4d", 0.2064, 0.0156, 0.25], ["O", "4c", 0.9963, 0.25, 0], ["F", "4d", 0.3505, 0.4519, 0.25]], "relaxed_in": "r²SCAN", "before_relaxation": {"source": "a calculated one from the Alexandria database", "space_group": "P2_1/c", "cell": {"a": 6.169, "b": 5.576, "c": 5.487, "beta": 93.13}, "sites": [["Bi", "4e", 0.2047, 0.0241, 0.2736], ["O", "4e", 0.0125, 0.7479, 0.5033], ["F", "4e", 0.3711, 0.0797, 0.7164]]}}, "notes_on_the_results": {"notes": ["DFT reaches this structure both by itself and after a learned potential has taken the relaxation's first steps. No distortion of lower symmetry was looked for, except any that an order of spins or orbitals brings, so the crystal may be unstable against one.", "The crystal's relaxation began in space group P2_1/c with 12 atoms in the primitive cell, and ended within 0.03 Å of the higher symmetry of space group Pbcm.", "Through its 4 O and 4 F, Bi shares faces with 2 Bi, edges with 6 Bi, and corners with 6 Bi.", "Another structure of this formula, a measured one (COD 1008842) in space group P4/nmm, lies 2 meV per atom above the crystal, which counts as a tie, and its volume is about 2% smaller.", "No moments survive from a start with parallel spins.", "The band gap is direct, at the zone-boundary point k = (0.5, 0, 0). Here k is in the reciprocal axes of the conventional cell.", "Without spin–orbit coupling, a wide gap in r²SCAN of an oxide of Bi is typically within about 10% of the measured edge of absorption."]}, "run_times": {"relaxation_and_ground_state": ["The learned potential PET-MAD, first guess at the structure, which DFT may not use (12 atoms): 13 s on 4 vCPUs (Intel Xeon).", "r²SCAN single point, 3 runs (12 atoms): from 8 s (36 k-points) to 15 s (54 k-points, spin-polarised) on 4 vCPUs (Intel Xeon), summing to 38 s.", "r²SCAN relaxation, 4 runs (12 atoms): from 10 s (36 k-points, 5 steps) to 22 s (54 k-points, 10 steps) on 4 vCPUs (Intel Xeon), summing to 59 s.", "r²SCAN relaxation (12 atoms, 200 k-points, 2 steps): 7 s on 16 vCPUs (Intel Xeon).", "r²SCAN single point with band energies (12 atoms, 54 k-points, bands at 127 k-points): 8 s on 16 vCPUs (Intel Xeon).", "r²SCAN single point with band energies, 2 runs (12 atoms, 54 k-points): 11 s (bands at 10 k-points) and 16 s (bands at 31 k-points) on 4 vCPUs (Intel Xeon).", "r²SCAN+SOC single point with band energies, 2 runs (12 atoms, 36 k-points): 7 s (bands at 12 k-points) and 15 s (with a search for the band edges over many further k-points) on 16 vCPUs (Intel Xeon).", "Together these used 19 vCPU-minutes."]}}